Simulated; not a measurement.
{"material": "amorphous La₀.₇Al₀.₃O₁.₅ on InSb", "family": "amorphous insulators on silicon, germanium and other cubic channels", "design": {"channel": "InSb", "host": "La", "guest": "Al", "share": 0.3, "nitrogen": 0}, "what": "one cell of amorphous La₀.₇Al₀.₃O₁.₅", "formula": "Al12La28O60", "method": "Quenched from the melt with the learned potential PET-MAD, which also gave the vibrations, and relaxed with its cell in r²SCAN (our DFT code). The gap with vibrations is from one snapshot, so its difference from the gap at rest is noisy. A gap is at Γ. It passes over one filled level for every 20 anions, and up to as many empty ones that are spread over fewer than ten atoms. The optical permittivity is from r²SCAN in VASP.", "check_against_measurements": {"summary": "This method failed its check, against internal photoemission from one group on 12 channels and photoemission from seven groups on silicon. Between channels, a change in the insulator's conduction edge over the channel's valence edge was 0.68 eV off (root mean square), where 0.5 was allowed and predicting no change gives 0.70. A change of insulator was 0.69 eV off for electrons, against 0.64, and 0.87 for holes, against 0.92. Without silica, both were about twice as far off as predicting no change. Against internal photoemission, the conduction edges of insulators other than silica lay 0.5 eV too low on silicon, on average, and 0.5 eV too high on germanium. Barriers for holes were 0.7 eV too high on average, and Al₂O₃'s and HfO₂'s on silicon 0.9 to 2.3 eV too high. Nine of the alloy channels weren't compared, SiGe among them. The channel's gap, which the barrier for electrons subtracts, is unchecked, as are the density, the permittivity and the bonds.", "properties": {}}, "caveats": ["By our own rule, a cell is partly crystallised if its cations' strongest Bragg peak is over half a perfect crystal's. Glassy ones have 0.15 to 0.4 of it, and some lie between.", "The hybrid's gaps of these glasses can miss those of real films by about 2 eV either way. Silica's is 9.9 eV against a measured 8.9 (Afanas'ev and Stesmans, 2000)."], "quench_ps": 13.8, "partly_crystallised": false, "density_g_cm3": 5.344, "optical_permittivity_zz": 3.761, "gap_ev": {"r2scan": 4.074, "hse06": 5.131, "dielectric_dependent_pbe0": 6.011, "dielectric_dependent_pbe0_with_vibrations": 5.779}, "cations": {"Al": {"anions_around": 4.0, "median_bond_angstrom": 1.765}, "La": {"anions_around": 6.5, "median_bond_angstrom": 2.48}}, "largest_force_left_ev_angstrom": 0.048, "structure_from_learned_potential": {"lattice_angstrom": [[11.682, 0.0, 0.0], [0.0, 11.682, 0.0], [0.0, 0.0, 11.682]], "sites_fractional": [["O", 0.2015, 0.0318, 0.2938], ["Al", 0.6042, 0.9926, 0.2933], ["La", 0.4465, 0.9212, 0.7754], ["Al", 0.711, 0.1973, 0.4139], ["O", 0.7239, 0.1175, 0.8113], ["O", 0.4112, 0.7089, 0.0882], ["O", 0.2795, 0.2783, 0.623], ["Al", 0.0676, 0.4444, 0.267], ["Al", 0.7199, 0.0741, 0.954], ["La", 0.39, 0.4403, 0.7402], ["O", 0.9018, 0.9144, 0.3852], ["O", 0.9505, 0.4761, 0.1783], ["La", 0.315, 0.9652, 0.4614], ["La", 0.9034, 0.3742, 0.4538], ["O", 0.3338, 0.7358, 0.842], ["O", 0.1396, 0.8212, 0.5254], ["O", 0.9627, 0.9309, 0.8687], ["O", 0.5865, 0.3762, 0.8058], ["La", 0.529, 0.3578, 0.2926], ["O", 0.8541, 0.1864, 0.3724], ["La", 0.7512, 0.5538, 0.2513], ["Al", 0.8557, 0.87, 0.2475], ["O", 0.7238, 0.6051, 0.744], ["O", 0.3962, 0.8367, 0.5912], ["O", 0.4039, 0.3317, 0.1412], ["La", 0.5154, 0.7346, 0.4657], ["O", 0.2387, 0.9409, 0.8027], ["La", 0.2575, 0.6993, 0.6299], ["O", 0.9015, 0.3795, 0.9018], ["La", 0.0156, 0.086, 0.4032], ["O", 0.4929, 0.9666, 0.1941], ["O", 0.6352, 0.8248, 0.6899], ["La", 0.7602, 0.9473, 0.5472], ["O", 0.1634, 0.8235, 0.0115], ["O", 0.7176, 0.9196, 0.221], ["O", 0.3498, 0.2808, 0.3907], ["O", 0.0493, 0.5158, 0.4016], ["La", 0.277, 0.8843, 0.1614], ["O", 0.4418, 0.113, 0.8272], ["O", 0.5638, 0.7013, 0.8877], ["O", 0.2121, 0.4589, 0.2328], ["La", 0.2542, 0.4371, 0.0277], ["La", 0.0619, 0.9379, 0.6813], ["O", 0.924, 0.0598, 0.5973], ["La", 0.246, 0.2146, 0.2194], ["O", 0.0927, 0.1643, 0.759], ["Al", 0.2007, 0.8073, 0.8701], ["O", 0.8214, 0.3636, 0.637], ["O", 0.1986, 0.5089, 0.6771], ["Al", 0.4237, 0.668, 0.9431], ["O", 0.6012, 0.9104, 0.4213], ["O", 0.8068, 0.5689, 0.4588], ["La", 0.0272, 0.5368, 0.8057], ["O", 0.8963, 0.8103, 0.6205], ["O", 0.0618, 0.2938, 0.2971], ["O", 0.1161, 0.556, 0.9672], ["O", 0.3271, 0.3174, 0.8843], ["O", 0.9421, 0.9004, 0.1264], ["O", 0.6613, 0.398, 0.1056], ["La", 0.6679, 0.475, 0.5872], ["O", 0.7514, 0.9235, 0.9654], ["O", 0.8967, 0.6429, 0.9097], ["O", 0.1637, 0.7226, 0.2262], ["O", 0.1058, 0.7367, 0.7732], ["O", 0.5055, 0.6097, 0.6498], ["La", 0.6077, 0.8062, 0.08], ["La", 0.5753, 0.1906, 0.6992], ["La", 0.5224, 0.3049, 0.9834], ["La", 0.0215, 0.6956, 0.092], ["O", 0.5987, 0.1195, 0.0299], ["Al", 0.3929, 0.2387, 0.5283], ["La", 0.733, 0.5152, 0.9325], ["O", 0.3208, 0.5894, 0.4673], ["Al", 0.1499, 0.2009, 0.626], ["O", 0.6974, 0.1383, 0.5514], ["Al", 0.4754, 0.0364, 0.0597], ["O", 0.4768, 0.9163, 0.9712], ["O", 0.8797, 0.7197, 0.2632], ["Al", 0.5968, 0.6865, 0.7408], ["La", 0.2118, 0.4283, 0.4863], ["O", 0.6959, 0.3505, 0.4072], ["La", 0.3319, 0.6236, 0.2685], ["O", 0.052, 0.29, 0.5563], ["O", 0.6096, 0.1424, 0.3185], ["O", 0.3758, 0.8056, 0.3412], ["O", 0.335, 0.0896, 0.0724], ["O", 0.433, 0.1005, 0.5623], ["O", 0.8599, 0.1137, 0.0089], ["La", 0.97, 0.716, 0.4479], ["O", 0.4124, 0.5199, 0.9306], ["O", 0.5506, 0.5633, 0.3266], ["O", 0.4953, 0.3422, 0.5746], ["La", 0.8911, 0.2098, 0.7343], ["La", 0.8253, 0.792, 0.8058], ["Al", 0.9012, 0.9665, 0.9997], ["O", 0.7192, 0.6444, 0.084], ["La", 0.2456, 0.1379, 0.8928], ["O", 0.135, 0.2623, 0.0454], ["O", 0.1651, 0.0739, 0.5474], ["La", 0.9417, 0.294, 0.0705]]}, "structure_after_r2scan": {"lattice_angstrom": [[11.804, -0.267, 0.166], [-0.267, 11.742, -0.386], [0.166, -0.386, 11.618]], "sites_fractional": [["O", 0.2081, 0.0356, 0.2917], ["Al", 0.6069, 0.9853, 0.2989], ["La", 0.4414, 0.9102, 0.7857], ["Al", 0.7236, 0.1996, 0.4126], ["O", 0.7235, 0.1039, 0.7952], ["O", 0.3989, 0.7062, 0.0879], ["O", 0.2829, 0.2845, 0.618], ["Al", 0.0732, 0.4463, 0.2769], ["Al", 0.7235, 0.0618, 0.9368], ["La", 0.3955, 0.4401, 0.7386], ["O", 0.8959, 0.9174, 0.3821], ["O", 0.948, 0.4553, 0.2011], ["La", 0.3076, 0.9618, 0.4649], ["La", 0.9121, 0.3832, 0.4581], ["O", 0.3073, 0.7412, 0.8384], ["O", 0.1377, 0.8278, 0.5252], ["O", 0.9733, 0.9278, 0.8727], ["O", 0.5872, 0.3661, 0.819], ["La", 0.54, 0.3573, 0.2928], ["O", 0.8675, 0.1943, 0.3719], ["La", 0.7513, 0.5528, 0.2456], ["Al", 0.8497, 0.8664, 0.244], ["O", 0.7137, 0.6139, 0.7598], ["O", 0.3857, 0.8376, 0.5971], ["O", 0.4097, 0.3554, 0.1458], ["La", 0.5145, 0.738, 0.4783], ["O", 0.2259, 0.9412, 0.8005], ["La", 0.2413, 0.7005, 0.628], ["O", 0.899, 0.3635, 0.895], ["La", 0.0183, 0.0871, 0.4021], ["O", 0.4955, 0.9664, 0.1991], ["O", 0.6274, 0.8203, 0.6714], ["La", 0.7598, 0.9504, 0.5577], ["O", 0.154, 0.8258, 0.0141], ["O", 0.7113, 0.9032, 0.2189], ["O", 0.3595, 0.2891, 0.3885], ["O", 0.0605, 0.5284, 0.4131], ["La", 0.2814, 0.8783, 0.1603], ["O", 0.4419, 0.1042, 0.8218], ["O", 0.5336, 0.7315, 0.8758], ["O", 0.212, 0.4617, 0.2294], ["La", 0.2615, 0.4387, 0.0271], ["La", 0.0583, 0.9518, 0.6794], ["O", 0.9278, 0.064, 0.5948], ["La", 0.2516, 0.2211, 0.2211], ["O", 0.096, 0.1711, 0.7671], ["Al", 0.1777, 0.8143, 0.8673], ["O", 0.8297, 0.3926, 0.646], ["O", 0.2053, 0.5091, 0.6806], ["Al", 0.3988, 0.6848, 0.9356], ["O", 0.6075, 0.9112, 0.4274], ["O", 0.8167, 0.5732, 0.4544], ["La", 0.0343, 0.5142, 0.8055], ["O", 0.8961, 0.8155, 0.6145], ["O", 0.0835, 0.305, 0.3284], ["O", 0.1066, 0.5313, 0.9777], ["O", 0.3361, 0.312, 0.8847], ["O", 0.9336, 0.9014, 0.1228], ["O", 0.6667, 0.3908, 0.106], ["La", 0.6738, 0.4833, 0.5788], ["O", 0.7525, 0.9127, 0.9504], ["O", 0.9015, 0.6224, 0.9119], ["O", 0.1654, 0.7193, 0.2236], ["O", 0.0822, 0.731, 0.7737], ["O", 0.5113, 0.6035, 0.647], ["La", 0.6028, 0.8007, 0.0705], ["La", 0.5713, 0.1868, 0.6927], ["La", 0.516, 0.2822, 0.9876], ["La", 0.0241, 0.6921, 0.0896], ["O", 0.6024, 0.1008, 0.0175], ["Al", 0.3969, 0.243, 0.5221], ["La", 0.7327, 0.4969, 0.9259], ["O", 0.3232, 0.5921, 0.4681], ["Al", 0.1492, 0.2113, 0.6334], ["O", 0.7145, 0.1532, 0.5544], ["Al", 0.4775, 0.0329, 0.0693], ["O", 0.4333, 0.9104, 0.9881], ["O", 0.8795, 0.7189, 0.2522], ["Al", 0.5945, 0.6931, 0.7408], ["La", 0.2148, 0.4243, 0.4858], ["O", 0.7074, 0.3507, 0.4073], ["La", 0.3308, 0.6263, 0.2709], ["O", 0.0495, 0.3005, 0.5801], ["O", 0.624, 0.1348, 0.3208], ["O", 0.3794, 0.8073, 0.3433], ["O", 0.3629, 0.1223, 0.0745], ["O", 0.4328, 0.1069, 0.5462], ["O", 0.8558, 0.1089, 0.0036], ["La", 0.9703, 0.7219, 0.4394], ["O", 0.3914, 0.538, 0.9126], ["O", 0.5668, 0.5573, 0.3422], ["O", 0.5061, 0.3399, 0.5754], ["La", 0.8842, 0.2227, 0.7207], ["La", 0.8552, 0.7688, 0.802], ["Al", 0.8969, 0.9638, 0.9989], ["O", 0.6993, 0.639, 0.0763], ["La", 0.2455, 0.1346, 0.8957], ["O", 0.1391, 0.2536, 0.051], ["O", 0.1622, 0.0844, 0.5458], ["La", 0.947, 0.2909, 0.0604]]}, "run_times": ["r²SCAN and HSE06 on the channel's crystal in our DFT code (8 atoms): 59 s on 16 vCPUs (AMD EPYC).", "melt, quench and vibrations of the glass with PET-MAD, 6 runs (100 atoms): 1,392 to 1,941 s each on 4 vCPUs (AMD EPYC).", "r²SCAN relaxation of the glass in our DFT code, 6 runs (100 atoms): 110 to 1,092 s each on 16 vCPUs (AMD EPYC, Intel Xeon).", "levels of the glass in our DFT code, once with HSE06 and twice with dielectric-dependent PBE0, 6 runs (100 atoms): 223 to 820 s each on 16 vCPUs (AMD EPYC, Intel Xeon).", "melt and quench of the insulator on the channel with PET-MAD, 10 runs (275 atoms): 590 to 1,672 s each on 16 vCPUs (AMD EPYC, Intel Xeon).", "r²SCAN relaxation of the stack in our DFT code, 10 runs (275 atoms): 426 to 1,100 s each on 16 vCPUs (AMD EPYC)."]}